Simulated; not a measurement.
{"formula": "Sr3Ga2P4", "space_group": "C2/c", "property": "effective masses", "method": {"name": "r²SCAN without spin–orbit coupling or phonons, as the bare bands' conductivity masses, averaged over each edge's carriers at 300 K", "program": "The DFT code and BoltzTraP2 26.3.1", "known_error": "In our tests against HSE06 with spin–orbit coupling, r²SCAN's mean masses were 8% off for the electrons of 12 semiconductors and 13% off for the holes of nine, which were mostly too light."}, "notes": ["A carrier's mass is the harmonic mean over directions.", "The distance to the next band is the least at one k-point, among the states within 0.1 eV of the edge.", "Coordinates of k are in the reciprocal axes of the conventional cell.", "The remaining notes are on the crystal's structure and ground state.", "The gap in r²SCAN is typically 20 to 30% too narrow, by our tests."], "caution": "The crystal's structure or ground state is in some doubt; see the notes after the results.", "structure": {"cell": {"a": 13.201, "b": 10.217, "c": 6.663, "beta": 90.45}, "sites": [["Sr", "4e", 0, 0.1003, 0.25], ["Sr", "8f", 0.1235, 0.3712, 0.5398], ["Ga", "8f", 0.2037, 0.1205, 0.9173], ["P", "8f", 0.1195, 0.3231, 0.0227], ["P", "8f", 0.1581, 0.0817, 0.5758]], "relaxed_in": "r²SCAN", "starting_structure": "a calculated one from the Materials Project"}, "values": {"electron_mass_mₑ": 0.54, "electron_masses_by_direction_mₑ": {"along b": 0.35, "at 9° from the normal to the bc plane": 0.67, "at 9° from c": 0.82}, "electron_density_of_states_mass_mₑ": 0.87, "effective_density_of_conduction_states_at_300_K_per_cm3": 2e+19, "conduction_bottom_at": "near k = (0.39, 0, 0.01)", "distance_to_the_next_conduction_band_eV": 0.05, "hole_mass_mₑ": 0.45, "hole_masses_by_direction_mₑ": {"at 3° from c": 0.22, "along b": 0.86, "at 3° from the normal to the bc plane": 0.91}, "hole_density_of_states_mass_mₑ": 0.51, "effective_density_of_valence_states_at_300_K_per_cm3": 9.3e+18, "valence_top_at": "Γ", "distance_to_the_next_valence_band_eV": 0.31}, "ground_state": {"method": "r²SCAN", "program": "dft", "energy_above_hull_meV_per_atom": 0, "magnetic_order": "none"}, "notes_on_the_results": {"notes": ["The remaining notes are on the crystal's structure and ground state.", "Learned potentials relaxed some other structures of this formula and put them higher, and DFT didn't calculate them, so one may still be lower."]}, "run_times": {"this_property": ["r²SCAN single point with band energies, 6 runs (18 atoms, 24 k-points): from 7 s (bands at 37 k-points) to 1.8 min (bands at 256 k-points) on 16 vCPUs, summing to 5.1 min.", "r²SCAN single point with band energies (18 atoms, 24 k-points, bands at 1 k-point): 6 s on 4 vCPUs (AMD EPYC).", "BoltzTraP2, band interpolation and Boltzmann transport (18 atoms, 7 bands, 782 irreducible k-points): 20 s on 4 vCPUs (AMD EPYC).", "Together these used 84 vCPU-minutes."]}}